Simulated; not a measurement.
{"formula": "MnRh4Al5", "space_group": "P4/mmm", "property": "relaxed structure and formation energy", "method": {"name": "r²SCAN", "program": "dft", "known_error": "On magnetic metals in our tests, it missed measured formation enthalpies by 0.08 eV per atom and volumes by 2% on average. Its competing phases and elements may have used any of our builds. Put on one zero, their energies agreed within 0.13 meV per atom in nine of ten, but about one magnetic run in fifty ended in another state."}, "notes": ["A learned potential took the relaxation's first steps, and DFT finished it. No distortion of lower symmetry was looked for, except any that an order of spins or orbitals brings, so the crystal may be unstable against one.", "The hull is built from a list of measured and predicted phases of these elements, in the same method. Most of those were relaxed by a learned potential and then loosely by DFT, which in a few left the potential's cell as it was.", "In our tests the cohesive energies of 22 transition metals missed by 0.4 eV per atom on average, and a compound carries its elements' errors in proportion.", "The states at the Fermi level are averaged over about 0.1 eV.", "A label such as Rh1 counts that element's sites, in the structure's order.", "The formation energy is relative to antiferromagnetic δ-Mn (lower in r²SCAN than its usual form), fcc Rh and fcc Al.", "Our list of phases has no other structure of this formula, so none was compared.", "r²SCAN can give a metal moments that are too large, or that the real one lacks, and can choose the wrong order."], "caution": "Some of these results are doubtful; see the notes after them.", "structure": {"cell": {"a": 2.948, "c": 15.338}, "sites": [["Mn", "1a", 0, 0, 0], ["Rh", "2g", 0, 0, 0.2055], ["Rh", "2g", 0, 0, 0.4022], ["Al", "1d", 0.5, 0.5, 0.5], ["Al", "2h", 0.5, 0.5, 0.1056], ["Al", "2h", 0.5, 0.5, 0.3027]], "relaxed_in": "r²SCAN", "before_relaxation": {"source": "a calculated one from the Alexandria database", "space_group": "P4/mmm", "cell": {"a": 2.983, "c": 15.011}, "sites": [["Mn", "1a", 0, 0, 0], ["Rh", "2g", 0, 0, 0.1988], ["Rh", "2g", 0, 0, 0.3997], ["Al", "1d", 0.5, 0.5, 0.5], ["Al", "2h", 0.5, 0.5, 0.0961], ["Al", "2h", 0.5, 0.5, 0.2981]]}}, "values": {"formation_energy_eV_per_atom": -0.984, "energy_above_hull_meV_per_atom": 14, "cohesive_energy_eV_per_atom": 5.28, "band_gap_eV": 0.0, "states_at_fermi_level_per_eV_per_atom": 0.24, "unenhanced_sommerfeld_coefficient_mJ_per_K2_per_mol_of_atoms": 0.56, "density_g_per_cm3": 7.49, "volume_Å3_per_atom": 13.33, "magnetic_order": "ferromagnetic", "kind_of_order_is_decided_in_this_method": false, "net_moment_μB_per_formula_unit": 2.82, "dimensions_of_bonding": 3, "is_polar": false, "nearest_neighbours_Å": {"Rh–Al": 2.56, "Mn–Al": 2.64}, "neighbours": {"Mn": "8 Al at 2.64 Å and 4 Mn at 2.95 Å", "Rh1": "8 Al (4 at 2.56 and 4 at 2.59 Å) and 5 Rh (4 at 2.95 and 1 at 3.02 Å)", "Rh2": "8 Al (4 at 2.57 and 4 at 2.58 Å) and 6 Rh (4 at 2.95, 1 at 3.00 and 1 at 3.02 Å)", "Al1": "8 Rh at 2.57 Å and 6 Al (4 at 2.95 and 2 at 3.03 Å)", "Al2": "4 Rh at 2.59 Å, 4 Mn at 2.64 Å and 5 Al (4 at 2.95 and 1 at 3.02 Å)", "Al3": "8 Rh (4 at 2.56 and 4 at 2.58 Å) and 6 Al (4 at 2.95, 1 at 3.02 and 1 at 3.03 Å)"}, "shortest_distances_of_other_pairs_Å": {"Mn–Rh": 3.15}, "lowest_mixture_of_other_formulas": [{"formula": "RhAl", "space_group": "Pm-3m", "share_of_atoms": 0.8, "formation_energy_eV_per_atom": -1.167, "structure_is_from": "the Materials Project"}, {"formula": "MnAl", "space_group": "P4/mmm", "share_of_atoms": 0.2, "formation_energy_eV_per_atom": -0.324, "structure_is_from": "the Materials Project"}], "energy_above_that_mixture_meV_per_atom": 14}, "notes_on_the_results": {"notes": ["The relaxed crystal is itself among the listed phases, one from Alexandria.", "The magnetic order is undecided, since the lowest states are too close to rank with confidence.", "Its electrons could fill whole bands, but these overlap the next by at least 1.87 eV."]}, "run_times": {"relaxation_and_ground_state": ["The learned potential PET-OMat, first guess at the structure, which DFT may not use (10 atoms): 7 s on 4 vCPUs (AMD EPYC).", "r²SCAN single point, 6 runs (10 atoms, spin-polarised): from 8 s (64 k-points) to 31 s (676 k-points) on 4 vCPUs (AMD EPYC), summing to 1.7 min.", "r²SCAN single point, 12 runs (spin-polarised): from 12 s (20 atoms, 196 k-points, light settings) to 73 s (40 atoms, 256 k-points) on 16 vCPUs (AMD EPYC), summing to 6.3 min.", "r²SCAN relaxation, 7 runs (spin-polarised): from 11 s (10 atoms, 324 k-points, 7 steps) to 93 s (40 atoms, 256 k-points, 4 steps) on 16 vCPUs (AMD EPYC), summing to 4.9 min.", "r²SCAN single point (20 atoms, 200 k-points, spin-polarised, light settings): 12 s on 16 vCPUs (AMD EPYC).", "r²SCAN single point with band energies (10 atoms, 1,024 k-points, bands at 169 k-points, spin-polarised): 21 s on 16 vCPUs (AMD EPYC).", "Together these used 3.3 vCPU-hours."]}}